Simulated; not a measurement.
{"formula": "La7AgBr12", "space_group": "R-3", "property": "relaxed structure and formation energy", "method": {"name": "r²SCAN+rVV10", "program": "dft"}, "notes": ["DFT took every step of the relaxation. No distortion of lower symmetry was looked for, except any that an order of spins or orbitals brings, so the crystal may be unstable against one.", "The hull is built from a list of measured and predicted phases of these elements, in the same method. Most of those were relaxed by a learned potential and then loosely by DFT, which in a few left the potential's cell as it was.", "In our tests the cohesive energies of 22 transition metals missed by 0.4 eV per atom on average, and a compound carries its elements' errors in proportion.", "The states at the Fermi level are averaged over about 0.1 eV.", "A label such as La1 counts that element's sites, in the structure's order.", "Our list of phases has no other structure of this formula, so none was compared.", "Without a U, r²SCAN+rVV10 can turn an insulating oxide or halide with moments into a metal.", "r²SCAN+rVV10 can give a metal moments that are too large, or that the real one lacks, and can choose the wrong order."], "caution": "Some of these results are doubtful; see the notes after them.", "structure": {"cell": {"a": 15.936, "c": 9.212}, "sites": [["Ag", "3a", 0, 0, 0], ["La", "3b", 0, 0, 0.5], ["La", "18f", 0.0457, 0.1705, 0.8021], ["Br", "18f", 0.0391, 0.5954, 0.6598], ["Br", "18f", 0.053, 0.198, 0.3557]], "relaxed_in": "r²SCAN+rVV10", "before_relaxation": {"source": "a calculated one from the Alexandria database", "space_group": "R-3", "cell": {"a": 16.114, "c": 9.612}, "sites": [["Ag", "3a", 0, 0, 0], ["La", "3b", 0, 0, 0.5], ["La", "18f", 0.0425, 0.1696, 0.8118], ["Br", "18f", 0.0361, 0.5861, 0.6626], ["Br", "18f", 0.0478, 0.1892, 0.3481]]}}, "values": {"formation_energy_eV_per_atom": -1.829, "energy_above_hull_meV_per_atom": 66, "cohesive_energy_eV_per_atom": 4.36, "band_gap_eV": 0.0, "states_at_fermi_level_per_eV_per_atom": 0.18, "unenhanced_sommerfeld_coefficient_mJ_per_K2_per_mol_of_atoms": 0.43, "density_g_per_cm3": 5.01, "volume_Å3_per_atom": 33.76, "magnetic_order": "antiferromagnetic", "kind_of_order_is_decided_in_this_method": true, "net_moment_μB_per_formula_unit": 0.0, "dimensions_of_bonding": 3, "is_polar": false, "nearest_neighbours_Å": {"La–Br": 3.03, "Ag–La": 3.04}, "neighbours": {"Ag": "6 La at 3.04 Å [octahedron]", "La1": "6 Br at 3.13 Å and 6 La at 3.70 Å", "La2": "5 Br at 3.03 to 3.08 Å, 1 Ag at 3.04 Å and 1 La at 3.70 Å [1 more Br at 4.13 Å]", "Br1": "3 La (1 at 3.05, 1 at 3.07 and 1 at 3.08 Å)", "Br2": "3 La (2 at 3.03 and 1 at 3.13 Å)"}, "lowest_mixture_of_other_formulas": [{"formula": "La2Br5", "space_group": "P2_1/m", "share_of_atoms": 0.642, "formation_energy_eV_per_atom": -2.213, "structure_is_from": "the Materials Project"}, {"formula": "LaBr", "space_group": "P6_3/mmc", "share_of_atoms": 0.283, "formation_energy_eV_per_atom": -1.605, "structure_is_by_analogy": true}, {"formula": "LaAg2", "space_group": "Imma", "share_of_atoms": 0.075, "formation_energy_eV_per_atom": -0.283, "structure_is_from": "the Materials Project"}], "energy_above_that_mixture_meV_per_atom": 66}, "notes_on_the_results": {"notes": ["Through its 6 Br, La1 shares edges with 6 La. Through its 5 Br, La2 shares edges with 2 La, and corners with 6 La (La–Br–La 88 to 164°). That count leaves out Ag.", "Started from a learned potential's guess instead, DFT relaxes the crystal into another form, which isn't clearly lower.", "The formation energy is relative to fcc Ag, double hcp La and solid Br₂.", "In its magnetic order, a distortion strains the crystal by up to 1.2% and shifts atoms by up to 0.05 Å, which is averaged out in the structure that is given."], "on_the_method": {"known_error": "On compounds with a large volume per atom in our tests, it missed measured formation enthalpies by 0.06 eV per atom and volumes by 1.7% on average. Its competing phases and elements may have used any of our builds. Put on one zero, their energies agreed within 0.13 meV per atom in nine of ten, but about one magnetic run in fifty ended in another state."}}, "run_times": {"relaxation_and_ground_state": ["The learned potential PET-MAD, first guess at the structure, which DFT may not use (20 atoms): 12 s on 4 vCPUs (AMD EPYC).", "r²SCAN+rVV10 single point, 21 runs: from 6 s (20 atoms, 54 k-points, light settings) to 2.1 min (40 atoms, 108 k-points, spin-polarised) on 16 vCPUs, summing to 10 min.", "r²SCAN+rVV10 relaxation, 7 runs: from 11 s (20 atoms, 4×4×4 k-mesh, spin-polarised, 2 steps) to 3.9 min (40 atoms, 32 k-points, spin-polarised, 16 steps) on 16 vCPUs (AMD EPYC), summing to 6.8 min.", "r²SCAN+rVV10 single point with band energies (40 atoms, 108 k-points, bands at 114 k-points, spin-polarised): 5.0 min on 16 vCPUs (AMD EPYC).", "Together these used 5.9 vCPU-hours."]}}